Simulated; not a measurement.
{"formula": "Rb4CePm3S8", "space_group": "R-3m", "property": "Bader charges", "method": {"name": "r²SCAN+rVV10, with Bader's analysis of the density", "program": "our DFT code", "known_error": "In our tests on ten compounds of lanthanides with 4f in the core, our DFT code's charge on the lanthanide was 0.03 to 0.08 e higher than VASP's, and no other element's differed by more."}, "notes": ["A Bader charge is not an oxidation state: in a salt it's usually smaller, and in an alloy it also counts how the atoms share the space.", "Our own script averages the atoms' charges, and gives any maximum of the density on a bond between two like atoms of a non-metal or metalloid to those atoms.", "The remaining notes are on the crystal's structure and ground state.", "Pm is calculated as trivalent, with its 4f electrons held in the core, so their moment and levels are left out. Its PAW file is pslibrary's, regenerated with an added f projector that was set by agreement with VASP.", "r²SCAN leaves the 4f electron of trivalent Ce at the Fermi level, which can make an insulator a metal. A partly filled 4f shell has several states in r²SCAN, and a calculation can end in one that is up to 0.1 eV per atom above the lowest.", "Beside the open 4f shell of trivalent Ce, Eu or Yb, the gap in r²SCAN+rVV10 usually opens at the 4f levels, and was 4 to 8 times too narrow in our tests on five oxides.", "r²SCAN+rVV10 can choose the wrong magnetic order, or give one to a crystal that really has none."], "caution": "The crystal's structure or ground state is in some doubt; see the notes after the results.", "structure": {"cell": {"a": 8.361, "c": 22.866}, "sites": [["Rb", "3a", 0, 0, 0], ["Rb", "9e", 0.5, 0, 0], ["Ce", "3b", 0, 0, 0.5], ["Pm", "9d", 0.5, 0, 0.5], ["S", "6c", 0, 0, 0.2329], ["S", "18h", 0.1653, 0.8347, 0.1003]], "relaxed_in": "r²SCAN+rVV10", "starting_structure": "a calculated one from the Alexandria database"}, "values": {"mean_charges_e": {"Rb": 0.8, "Ce": 1.88, "Pm": 1.96, "S": -1.37}, "mean_basin_volumes_Å3": {"Rb": 27.8, "Ce": 20.5, "Pm": 18.7, "S": 34.2}}, "ground_state": {"method": "r²SCAN+rVV10", "program": "our DFT code", "energy_above_hull_meV_per_atom": 0, "magnetic_order_without_the_4f_moments_of_Pm": "ferromagnetic", "kind_of_order_is_decided_in_this_method": false}, "notes_on_the_results": {"notes": ["The remaining notes are on the crystal's structure and ground state.", "The magnetic order is undecided, since the lowest states are too close to rank with confidence. The spins lie 8.4 Å or more apart and hardly couple, so they would be paramagnetic at all but the lowest temperatures."]}, "run_times": {"this_property": ["Our DFT code, r²SCAN+rVV10 single point with Bader charges (16 atoms, 128 k-points, spin-polarised): 40 s on 16 vCPUs (Intel Xeon)."]}}